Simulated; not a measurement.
{"material": "amorphous Si₅₂Y₃₇Al₁₁ oxide", "nominal_atomic_percent": {"Al": 3.99, "O": 63.77, "Si": 18.84, "Y": 13.41}, "how_its_cells_were_made": "The learned potential PET-MAD-S 1.6 cooled 6 melts of about 101 atoms (starting temperature 3800 to 4400 K) at 84 to 97 K/ps, with its pressure corrected to DFT's, to 45% of their starting temperature, and then to 300 K in a few ps. VASP, in r²SCAN+rVV10 without spin, then relaxed each glass's atoms and volume at 0 K. Springs kept the hot anions from pairing. So fast a quench leaves more disorder than a real glass has, and the composition may really crystallise or unmix.", "cells": 6, "density": {"method": "The volume that VASP's r²SCAN+rVV10 gave after the learned potential's quench.", "known_error": "It was 4% from the measured density (root mean square) in 45 oxide glasses and dense films.", "g_per_cm3": 3.56}, "thermal_conductivity": {"method": "Calculated by the harmonic theory of Allen and Feldman, in r²SCAN+rVV10 without spin, by our plane-wave PAW DFT code. That relaxed each cell's atoms again at its volume, to 0.003 eV/Å, and found its force constants by perturbation theory, at 500 eV and Γ. They were interpolated to 4×4×4 wavevectors, with the long-ranged forces of the Born charges. A mode's diffusivity sums its couplings to the others by the heat flux, and we gave that sum's delta function a Gaussian's standard deviation of 1.3 to 1.4 meV, which is four spacings of the lower half of the modes. The modes have Bose–Einstein statistics, and the structure is frozen at every temperature. Anharmonicity, the long free paths of sound waves, any electrons' heat and a film's interfaces are left out.", "known_error": "It usually reads low, and it failed its check on films. For about 55 bulk oxide glasses at room temperature, it gave a median 0.8 of the measured value, and 0.65 to 1.1 for eight in ten. About a quarter of those were measured as diffusivities, which we multiplied by our own heat capacities. For 19 oxide and nitride films the median was 0.8 too, but that range was 0.5 to 1.6, and it predicted the changes between one laboratory's films no better than assuming none. In–Zn and In–Ga–Zn oxides read 0.45 to 0.75, and no oxide of Hf or Zr could be checked. Other temperatures are nearly unchecked, and the cold values can be much lower still, as Si₃N₄'s was at 100 K.", "numerical_tests": "In tests on three to fourteen oxide cells each, other k-points, a higher cutoff or HSE06 moved the value at 300 K by under 2%. Twice the atoms moved Al₂O₃'s by 2%, and SiO₂'s by −1 ± 8%. VASP's force constants, with our own sum, agreed within 3% in two cells.", "cautions": ["Some of these results are doubtful; see the notes after them."], "at_300_k_w_per_m_k": 0.751, "its_standard_error_over_the_cells": 0.01, "by_cell_at_300_k_w_per_m_k": {"1": 0.711, "2": 0.757, "3": 0.748, "4": 0.734, "5": 0.775, "6": 0.78}, "thermal_diffusivity_at_300_k_mm2_per_s": 0.363, "by_temperature_w_per_m_k": {"100 K": 0.407, "150 K": 0.545, "200 K": 0.637, "250 K": 0.703, "300 K": 0.751, "400 K": 0.815, "500 K": 0.855, "600 K": 0.88}, "notes_on_the_results": {"cautions": ["In cell 2, some interpolated modes away from Γ are imaginary, and are left out."]}}, "minimum_thermal_conductivity": {"method": "Cahill and Pohl's formula, for comparison, with the speeds of sound from Voigt's averages of VASP's r²SCAN+rVV10 elastic constants. For those a learned potential proposed how the ions follow a strain.", "known_error": "For about 75 oxides and nitrides, the value at 300 K was a median 1.0 times the measured one, and 0.7 to 1.6 for eight in ten. Such cells' Young's moduli average about a fifth under the measured ones, so the speeds are probably a tenth low.", "longitudinal_and_transverse_speeds_km_per_s": [5.7, 3.0], "at_300_k_w_per_m_k": 1.0, "at_high_temperature_w_per_m_k": 1.2}, "thermodynamics": {"method": "Our harmonic sums over the same r²SCAN+rVV10 modes of our DFT code, at constant volume.", "known_error": "They weren't checked against measurements. They leave out anharmonicity, expansion, the glass transition and the configurational entropy.", "heat_capacity_j_per_g_k": {"100 K": 0.225, "150 K": 0.346, "200 K": 0.442, "250 K": 0.519, "300 K": 0.58, "400 K": 0.669, "500 K": 0.726, "600 K": 0.763}, "vibrational_entropy_at_300_k_j_per_k_and_mole_of_atoms": 16.6, "zero_point_energy_mev_per_atom": 87.8}, "vibrations": {"method": "Our sums over the same harmonic r²SCAN+rVV10 modes and Allen–Feldman diffusivities of our DFT code, with the cells pooled. A participation ratio is 1 where all atoms share a mode's energy equally.", "known_error": "They weren't checked against measurements. In four cells of various glasses, VASP's wavenumbers agreed within about 5 cm⁻¹ (root mean square). So small a cell describes the lowest band poorly, and overstates a localised mode's participation ratio.", "columns": ["per cent of the modes", "their mean diffusivity in mm²/s", "per cent of the conductivity at 300 K", "their mean participation ratio at Γ", "per cent of the infrared intensity at Γ, by the Born charges of every cell"], "by_wavenumber_per_cm": {"0 to 100": [6.5, 0.774, 20.5, 0.29, 0.7], "100 to 200": [16.0, 0.51, 32.4, 0.37, 3.4], "200 to 300": [14.7, 0.338, 18.3, 0.42, 6.9], "300 to 400": [13.1, 0.267, 11.5, 0.41, 8.4], "400 to 500": [11.8, 0.245, 8.3, 0.38, 11.3], "500 to 600": [8.5, 0.205, 4.2, 0.3, 7.3], "600 to 700": [4.7, 0.142, 1.3, 0.22, 4.7], "700 to 800": [4.6, 0.115, 0.8, 0.17, 6.0], "800 to 900": [4.2, 0.079, 0.4, 0.1, 11.3], "900 to 1000": [8.2, 0.157, 1.2, 0.16, 19.8], "1000 to 1100": [5.4, 0.204, 0.8, 0.14, 14.2], "1100 to 1200": [2.2, 0.205, 0.2, 0.07, 5.5], "1200 to 1300": [0.2, 0.076, 0.0, 0.02, 0.5]}}, "dielectric_response": {"method": "Perturbation theory in r²SCAN+rVV10 by our DFT code, on a shifted 2×2×2 mesh, with the ions' part from the harmonic modes at Γ. One soft mode can dominate that part in a cell, so these are medians over every cell.", "known_error": "These weren't themselves checked against measurements. In 356 oxide cells both constants were a median 2% above those of a method in VASP, whose static constant erred by about 25% against measured oxides. That one was 1.6 to 1.8 times too high for five of nine films with much La or Zr, and only 0.4 to 0.6 of the four highest measured constants, those of Nb₂O₅, SrTa₂O₆, LaLuO₃ and a bismuth borate.", "electronic_dielectric_constant": 2.89, "static_dielectric_constant": 9.36, "mean_born_charges_e": {"Al": 2.74, "O": -1.88, "Si": 3.19, "Y": 3.65}}, "run_times": ["r²SCAN+rVV10 relaxation, perturbation theory with a field and Allen–Feldman sums in our DFT code, 6 runs (97 to 102 atoms): 424 to 654 s each on 16 vCPUs (AMD EPYC, Intel Xeon)."]}